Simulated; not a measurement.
{"formula": "InAlSe2", "space_group": "I4/mcm", "property": "Seebeck coefficient against doping and temperature", "of": {"carriers": "electrons"}, "method": {"name": "Boltzmann equation at a constant relaxation time, on HSE06's bands with spin–orbit coupling, as our own script fitted them to its levels and r²SCAN's", "program": "The DFT code and BoltzTraP2 26.3.1", "known_error": "In our tests on five undoped semimetals at 300 K, it had the wrong sign in two, and missed the measured coefficients by 8 to 79 μV/K, while it gave another, Fe₂VAl, a false gap of about 1 eV. In later tests with the DFT code on ScAs and WSi₂, whose bands overlap by over 1 eV, it had the right signs, and missed their small coefficients by up to 7 μV/K. Our only test on a doped crystal whose bands overlap by over 0.1 eV in r²SCAN was Cu₃SbSe₄, which is really a semiconductor, and there it missed measured coefficients by up to 370 μV/K."}, "notes": ["BoltzTraP2 interpolated the bands from 633 k-points that symmetry leaves distinct, and misses further points near the edges by about 6 meV.", "Each mass is that of one parabolic band with as many electrons and the same conductivity or Seebeck coefficient. Those are of the electrons alone, and count the undoped crystal's own among them.", "The values without an axis are for grains of all orientations side by side.", "While one sign of carrier conducts, the coefficient depends on how the relaxation time changes with energy, and not on its length. The second set of values has scattering in proportion to the density of states, which in doped crystals missed measurements by more, nearly always falling short, and sometimes had the wrong sign. Among undoped semimetals it had the measured sign in CoSi, NbP, NbAs, TaAs and ScAs, but on r²SCAN's bands not in Fe₂VAl.", "Doping only moves the Fermi level in the static crystal's bands, which is crude at 10²¹ per cm³. Phonon drag and polarons are left out, and whether the crystal can be so doped or so heated isn't calculated."], "caution": "Some of these results are doubtful; see the notes after them.", "structure": {"cell": {"a": 8.172, "c": 6.008}, "sites": [["In", "4c", 0, 0, 0], ["Al", "4b", 0, 0.5, 0.25], ["Se", "8h", 0.1608, 0.6608, 0]], "relaxed_in": "r²SCAN+rVV10", "starting_structure": "a calculated one from the Open Quantum Materials Database"}, "values": {"net_doping_per_cm3": [1e+18, 1e+19, 1e+20, 1e+21], "seebeck_coefficient_microvolt_per_K": {"300 K": [2, 2, -10, null], "600 K": [0, -1, -18, null], "900 K": [-2, -4, -23, null]}, "seebeck_coefficient_with_scattering_by_density_of_states_microvolt_per_K": {"300 K": [-19, -20, -43, null], "600 K": [-55, -57, -67, null], "900 K": [-75, -75, -72, null]}, "seebeck_coefficient_by_axis_microvolt_per_K": {"a": {"300 K": [35, 35, 26, null], "600 K": [58, 57, 37, null], "900 K": [71, 69, 44, null]}, "c": {"300 K": [-12, -12, -20, null], "600 K": [-25, -26, -34, null], "900 K": [-33, -34, -45, null]}}, "conductivity_over_relaxation_time_1e18_per_ohm_m_s": {"300 K": [35, 35, 35, null], "600 K": [37, 37, 38, null], "900 K": [41, 41, 43, null]}, "conductivity_over_relaxation_time_by_axis_1e18_per_ohm_m_s": {"a": {"300 K": [16, 16, 12, null], "600 K": [17, 16, 13, null], "900 K": [18, 18, 15, null]}, "c": {"300 K": [72, 73, 82, null], "600 K": [76, 77, 88, null], "900 K": [85, 86, 97, null]}}, "undoped_seebeck_coefficient_microvolt_per_K": {"300 K": 2, "600 K": 0, "900 K": -2}, "undoped_seebeck_coefficient_with_scattering_by_density_of_states_microvolt_per_K": {"300 K": -19, "600 K": -55, "900 K": -74}, "undoped_seebeck_coefficient_by_axis_microvolt_per_K": {"a": {"300 K": 35, "600 K": 58, "900 K": 71}, "c": {"300 K": -12, "600 K": -25, "900 K": -33}}, "undoped_conductivity_over_relaxation_time_1e18_per_ohm_m_s": {"300 K": 35, "600 K": 37, "900 K": 41}, "undoped_conductivity_over_relaxation_time_by_axis_1e18_per_ohm_m_s": {"a": {"300 K": 16, "600 K": 17, "900 K": 18}, "c": {"300 K": 72, "600 K": 76, "900 K": 85}}, "undoped_carriers_of_each_sign_per_cm3": {"300 K": 1.1e+20, "600 K": 1.2e+20, "900 K": 1.4e+20}, "fermi_level_above_the_conduction_band_bottom_eV": {"300 K": [0.47, 0.47, 0.53, null], "600 K": [0.47, 0.48, 0.54, null], "900 K": [0.49, 0.5, 0.56, null]}, "conductivity_mass_in_electron_masses": {"300 K": [0.12, 0.12, 0.13, null], "600 K": [0.12, 0.12, 0.13, null], "900 K": [0.13, 0.13, 0.13, null]}, "seebeck_mass_in_electron_masses": {"300 K": [0.16, 0.16, 0.23, null], "600 K": [0.18, 0.18, 0.22, null], "900 K": [0.19, 0.2, 0.22, null]}, "highest_power_factor_over_relaxation_time_1e10_W_per_m_K2_s": {"300 K": 2.2, "600 K": 6.4, "900 K": 11}, "doping_at_that_power_factor_per_cm3": {"300 K": 3e+20, "600 K": 3e+20, "900 K": 3e+20}, "seebeck_coefficient_at_that_power_factor_microvolt_per_K": {"300 K": -20, "600 K": -33, "900 K": -42}, "overlap_of_these_bands_eV": 0.61}, "ground_state": {"method": "r²SCAN+rVV10", "program": "dft", "energy_above_hull_meV_per_atom": 0, "magnetic_order": "none"}, "notes_on_the_results": {"notes": ["The bands are r²SCAN's, corrected by a fit to HSE06's own levels at 48 k-points. Near the edges the fit misses a point that is left out of it by about 12 meV, on average.", "The bands have an overlap of 0.61 eV, against an overlap of 0.60 eV in r²SCAN with spin–orbit coupling. A narrow gap or an overlap can change much with the method, and these results with it.", "Within 0.3 eV of their bottom, the conduction bands have minima at a point near k = (0.95, 0.05, 0) (one valley). Here k is in the reciprocal axes of the conventional cell. Valleys with a barrier of under 15 meV between them count as one.", "If the real crystal has a gap, even HSE06 may leave it too narrow or closed, since the structure was relaxed without one, which can move the bonds that set it.", "The undoped crystal's own electrons and holes change the coefficient by 10 μV/K or more up to 10²⁰ per cm³ at 300 K, up to 10²⁰ at 600 K and up to 10²⁰ at 900 K, and the second set's often at heavier doping and lower temperature too. Those values, of which some even have their sign reversed, hang on the overlap, and on giving electrons and holes the same relaxation time.", "The undoped values hang on the overlap, and the coefficient above all on the assumption that electrons and holes have the same relaxation time. At 300 K the two sets disagree even in its sign, so the bands alone don't settle it.", "A null Seebeck coefficient at one doping is where the Fermi level would lie over 0.5 eV beyond the overlap, which wasn't calculated.", "The highest power factor is sought among the dopings of 10¹⁷ to 10²¹ per cm³ that give the coefficient the carriers' own sign, and leave the Fermi level within 0.5 eV of the overlap. At 300, 600 and 900 K its coefficient is under 100 μV/K in size, so the carriers' own conduction of heat would leave a poor thermoelectric.", "The remaining notes are on the crystal's structure and ground state.", "An estimate puts this formula's other structure higher. It rests on a stored DFT result in the DFT code's r²SCAN, shifted by a fit to the scale of the DFT code's r²SCAN+rVV10. Only the shift depends on a structure that a learned potential relaxed."]}, "run_times": {"this_property": ["r²SCAN single point, 2 runs (8 atoms): 6 s (45 k-points) and 9 s (8×8×8 k-mesh) on 4 vCPUs (AMD EPYC).", "r²SCAN single point with band energies, 2 runs (8 atoms, 256 k-points): 8 s (bands at 146 k-points) and 12 s (bands at 354 k-points) on 16 vCPUs (AMD EPYC).", "r²SCAN single point with band energies, 2 runs (8 atoms, 256 k-points): 9 s (bands at 7 k-points) and 11 s (bands at 13 k-points) on 4 vCPUs (AMD EPYC).", "r²SCAN+SOC single point with band energies, 9 runs (8 atoms, 256 k-points): from 9 s (bands at 6 k-points) to 33 s (bands at 127 k-points) on 16 vCPUs (AMD EPYC), summing to 3.1 min.", "Gaussian-process model of a hybrid's correction to the bands, 4 runs: 2 s each on 4 vCPUs (AMD EPYC), summing to 8 s.", "HSE06+SOC single point with band energies, 3 runs (8 atoms, 3×3×3 k-mesh, light settings): from 63 s (bands at 12 k-points) to 72 s (bands at 18 k-points) on 16 vCPUs (AMD EPYC), summing to 3.4 min.", "BoltzTraP2, band interpolation and Boltzmann transport (8 atoms, 4 bands, 633 irreducible k-points): 16 s on 4 vCPUs (AMD EPYC).", "BoltzTraP2, band interpolation and search for valleys (8 atoms, 4 bands, 633 irreducible k-points): 13 s on 4 vCPUs (AMD EPYC).", "Together these used 1.9 vCPU-hours."]}}